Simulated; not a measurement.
{"formula": "BaCaMgP2", "space_group": "Cmc2_1", "property": "Raman spectrum", "method": {"name": "harmonic modes at Γ, from force constants by displacements in r²SCAN+rVV10, and Born charges and Raman tensors by perturbation theory in r²SCAN, with Placzek's formula for a powder's areas at 532 nm and 300 K, off resonance", "program": "The DFT code, with our own scripts for the modes, their symmetries and their areas", "known_error": "In our tests on 40 insulators, half of 110 measured Raman lines were met within 1.4%, and nine in ten within 7%; the line of largest area was the one that is measured strongest in 8 of 10 crystals (whose spectra we took from memory), and no efficiency was set against a measured one."}, "notes": ["Strongest means of largest area. Widths aren't calculated, and a narrow line may stand taller.", "Only a few kinds of bond are examined in naming a mode's motion, so it may also stretch others.", "Stability away from Γ wasn't calculated."], "caution": "Some of these results are doubtful; see the notes after them.", "values": {"lines_allowed_by_symmetry": 27, "strongest_line_cm-1": 163, "strongest_line_percent_of_area": 14, "strongest_line_efficiency_1e-9_per_cm_per_sr": 330, "total_efficiency_1e-9_per_cm_per_sr": 2400, "lines": [{"frequency_cm-1": 68, "symmetry": "A2", "area_percent_of_strongest": 13, "kinetic_energy_and_motion": "Ba 98%"}, {"frequency_cm-1": 74, "symmetry": "A1", "area_percent_of_strongest": 29, "kinetic_energy_and_motion": "Ba 59%, P 18%"}, {"frequency_cm-1": 85, "symmetry": "B1", "area_percent_of_strongest": 15, "kinetic_energy_and_motion": "Ba 46%, Ca 28%, P 18%"}, {"frequency_cm-1": 87, "symmetry": "B2", "area_percent_of_strongest": 2, "kinetic_energy_and_motion": "Ba 96%"}, {"frequency_cm-1": 93, "symmetry": "A1", "area_percent_of_strongest": 26, "kinetic_energy_and_motion": "Ba 77%"}, {"frequency_cm-1": 136, "symmetry": "A1", "area_percent_of_strongest": 23, "kinetic_energy_and_motion": "Ca 64%, P 31%"}, {"frequency_cm-1": 140, "symmetry": "B2", "area_percent_of_strongest": 9, "kinetic_energy_and_motion": "P 64%, Mg 19%, Ba 15%"}, {"frequency_cm-1": 141, "symmetry": "B2", "area_percent_of_strongest": 5, "kinetic_energy_and_motion": "P 37%, Ba 33%, Ca 22%"}, {"frequency_cm-1": 163, "symmetry": "A2", "area_percent_of_strongest": 100, "kinetic_energy_and_motion": "Ca 49%, P 30%, Mg 21%"}, {"frequency_cm-1": 169, "symmetry": "A2", "area_percent_of_strongest": 18, "kinetic_energy_and_motion": "Ca 48%, P 35%, Mg 16%"}, {"frequency_cm-1": 171, "symmetry": "A1", "area_percent_of_strongest": 79, "kinetic_energy_and_motion": "P 58%, Ca 25%"}, {"frequency_cm-1": 191, "symmetry": "B2", "area_percent_of_strongest": 5, "kinetic_energy_and_motion": "Ca 53%, Mg 38%"}, {"frequency_cm-1": 192, "symmetry": "B1", "area_percent_of_strongest": 6, "kinetic_energy_and_motion": "P 59%, Ca 20%, Mg 20%"}, {"frequency_cm-1": 201, "symmetry": "A1", "area_percent_of_strongest": 66, "kinetic_energy_and_motion": "Ca 35%, P 31%, Mg 31%"}, {"frequency_cm-1": 203, "symmetry": "A2", "area_percent_of_strongest": 32, "kinetic_energy_and_motion": "P 97%"}, {"frequency_cm-1": 208, "symmetry": "A1", "area_percent_of_strongest": 38, "kinetic_energy_and_motion": "P 55%, Mg 28%, Ca 17%"}, {"frequency_cm-1": 228, "symmetry": "B1", "area_percent_of_strongest": 6, "kinetic_energy_and_motion": "P 64%, Ca 35%"}, {"frequency_cm-1": 233, "symmetry": "B2", "area_percent_of_strongest": 7, "kinetic_energy_and_motion": "P 64%, Ca 25%"}, {"frequency_cm-1": 239, "symmetry": "A1", "area_percent_of_strongest": 29, "kinetic_energy_and_motion": "P 64%, Mg 27%"}, {"frequency_cm-1": 245, "symmetry": "B2", "area_percent_of_strongest": 10, "kinetic_energy_and_motion": "P 57%, Ca 39%"}, {"frequency_cm-1": 261, "symmetry": "A1", "area_percent_of_strongest": 48, "kinetic_energy_and_motion": "P 76%, Mg 23%; stretches Mg–P"}, {"frequency_cm-1": 268, "symmetry": "B2", "area_percent_of_strongest": 47, "kinetic_energy_and_motion": "P 84%"}, {"frequency_cm-1": 280, "symmetry": "B2", "area_percent_of_strongest": 14, "kinetic_energy_and_motion": "P 35%, Mg 35%, Ca 30%; stretches Mg–P"}, {"frequency_cm-1": 308, "symmetry": "B2", "area_percent_of_strongest": 7, "kinetic_energy_and_motion": "Mg 60%, P 28%; stretches Mg–P"}, {"frequency_cm-1": 318, "symmetry": "A1", "area_percent_of_strongest": 93, "kinetic_energy_and_motion": "Mg 54%, P 36%; stretches Mg–P"}, {"frequency_cm-1": 337, "symmetry": "A2", "area_percent_of_strongest": "<1", "kinetic_energy_and_motion": "Mg 63%, P 37%; stretches Mg–P"}, {"frequency_cm-1": 337, "symmetry": "B1", "area_percent_of_strongest": 5, "kinetic_energy_and_motion": "Mg 63%, P 35%; stretches Mg–P"}], "optical_modes_by_where_symmetry_allows_them": {"Raman": "5A2", "Raman and infrared": "9A1 + 4B1 + 9B2"}, "mean_electronic_permittivity": 7.49}, "structure": {"cell": {"a": 4.34, "b": 17.305, "c": 6.976}, "sites": [["Ba", "4a", 0, 0.1988, 0], ["Ca", "4a", 0, 0.0271, 0.2953], ["Mg", "4a", 0, 0.4078, 0.131], ["P", "4a", 0, 0.1617, 0.5381], ["P", "4a", 0, 0.4469, 0.5028]], "relaxed_in": "r²SCAN+rVV10", "starting_structure": "a calculated one from the Open Quantum Materials Database"}, "ground_state": {"method": "r²SCAN+rVV10", "program": "dft", "energy_above_hull_meV_per_atom": 0, "magnetic_order": "none"}, "notes_on_the_results": {"notes": ["The line at 318 cm⁻¹ is 93% as strong as the strongest, so a small error could make them change places.", "In the vibration at 163 cm⁻¹, with the largest move of an atom taken as 0.1 Å, the first-order changes of length include −0.09 to +0.09 Å for Ca–P (2.88 to 3.01 Å long, and changing most at 3.01) and −0.06 to +0.06 Å for Ba–P (3.26 to 3.81 Å long, and changing most at 3.26).", "For the three strongest lines, the sites with at least 15% of the kinetic energy are: Ca (49%), P1 (28%) and Mg (21%) in the A2 line at 163 cm⁻¹; Mg (54%) and P1 (33%) in the A1 line at 318 cm⁻¹; P1 (56%) and Ca (25%) in the A1 line at 171 cm⁻¹. An element's sites are numbered in the structure's order.", "With a least direct gap of only 1.24 eV in r²SCAN+rVV10, the Raman strengths are rough, and in our test a gap of 1.2 eV gave ZnO the wrong strongest line. They grow fast as a gap narrows, so any error in the gap shows in them, and a laser of 2.33 eV that is near the real gap, or above it, gives other strengths, by resonance.", "Polar modes are given at their transverse frequencies, with only the Raman area that is scattered within about 15 cm⁻¹ of those. Their longitudinal and oblique waves scatter at other frequencies, up to 377 cm⁻¹, and are left out of the lines, the total and the shares.", "The remaining notes are on the crystal's structure and ground state.", "At its size, the gap in r²SCAN+rVV10 is typically 20 to 40% too narrow, by our tests, and can be under half the real one."]}, "run_times": {"this_property": ["r²SCAN+rVV10 finite-difference Γ-point phonons with their ground state (10 atoms, 120 k-points): 88 s on 16 vCPUs (Intel Xeon).", "r²SCAN DFPT permittivity and Born charges with their ground state (10 atoms, 120 k-points, further k-points of its own for the field's response): 31 s on 16 vCPUs (AMD EPYC).", "r²SCAN DFPT Raman tensors and χ⁽²⁾ with their ground state (10 atoms, 48 k-points, 384-point k-mesh for the density and further k-points of its own for the field's response): 7.2 min on 16 vCPUs (Intel Xeon).", "Together these used 2.4 vCPU-hours."]}}